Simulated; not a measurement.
{"formula": "Pd(AsF6)2", "space_group": "P-1", "property": "band gap", "method": {"name": "HSE06, without phonons or spin–orbit coupling", "program": "dft", "known_error": "In our one test on a magnet of a 4d or 5d metal HSE06's gap was about 2 eV wider than the measured one, and in 44 magnetic insulators of 3d metals it missed by 0.7 eV on average."}, "notes": ["Whether the gap is direct is judged in the zone of the magnetic cell, which is twice as large as the crystal's primitive cell and folds its bands.", "Excitations within a partly filled d shell can absorb light far below this gap.", "The remaining notes are on the crystal's structure and ground state.", "r²SCAN+rVV10 can choose the wrong magnetic order, or give one to a crystal that really has none."], "values": {"band_gap_eV": 4.29, "gap_type": "direct", "least_direct_gap_eV": 4.29}, "structure": {"cell": {"a": 4.863, "b": 5.332, "c": 8.385, "alpha": 105.23, "beta": 90.36, "gamma": 117.65}, "sites": [["Pd", "1a", 0, 0, 0], ["As", "2i", 0.2461, 0.487, 0.7352], ["F", "2i", -0.0205, 0.2812, 0.8583], ["F", "2i", 0.0201, 0.732, 0.4386], ["F", "2i", 0.0624, 0.716, 0.7803], ["F", "2i", 0.4203, 0.2711, 0.721], ["F", "2i", 0.4872, 0.2767, 0.357], ["F", "2i", 0.5082, 0.2775, 0.0643]], "relaxed_in": "r²SCAN+rVV10", "starting_structure": "a calculated one from the Materials Cloud three-dimensional crystals database, as copied in the data set Massive Atomic Diversity"}, "ground_state": {"method": "r²SCAN+rVV10", "program": "dft", "energy_above_hull_meV_per_atom": 0, "band_gap_eV": 2.47, "magnetic_order": "antiferromagnetic"}, "run_times": {"this_property": ["HSE06 single point with band energies (30 atoms, 24 k-points, bands at 2 k-points, spin-polarised): 14 min on 16 vCPUs (Intel Xeon)."]}}